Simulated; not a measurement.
{"formula": "KB3O5", "space_group": "P2_1/c", "property": "relaxed structure and ground state", "method": {"name": "BLYP", "program": "dft", "in_general": "The crystal is relaxed with density functional theory in a plane-wave PAW code, using BLYP, a GGA functional, with spin. DFT starts from a learned potential's guess (PET-MAD or PET-OMat) where that lies near the starting structure, and from the starting structure too where the guess goes far. A few collinear magnetic orders are tried wherever a moment survives, and the relaxation keeps the starting symmetry unless such an order lowers it. All this is at 0 K, for perfectly ordered crystals, without zero-point energy, spin–orbit coupling, a Hubbard U or long-range dispersion forces."}, "values": {"volume_Å3_per_atom": 13.0, "density_g_per_cm3": 2.15, "formation_energy_eV_per_atom": -2.532, "band_gap_eV": 5.12, "least_direct_gap_eV": 5.12, "magnetic_order": "none"}, "structure": {"cell": {"a": 9.674, "b": 6.765, "c": 21.506, "beta": 93.92}, "sites": [["K", "4e", 0.0745, 0.0141, 0.2569], ["K", "4e", 0.238, 0.7043, 0.537], ["K", "4e", 0.4119, 0.6779, 0.3852], ["B", "4e", 0.0187, 0.2032, 0.1124], ["B", "4e", 0.1068, 0.1371, 0.8975], ["B", "4e", 0.1416, 0.0091, 0.4189], ["B", "4e", 0.2017, 0.0786, 0.6659], ["B", "4e", 0.2521, 0.2455, 0.5696], ["B", "4e", 0.3227, 0.2505, 0.9611], ["B", "4e", 0.3574, 0.6904, 0.2147], ["B", "4e", 0.4204, 0, 0.2792], ["B", "4e", 0.4813, 0.201, 0.3716], ["O", "4e", 0.0227, -0.0024, 0.8683], ["O", "4e", 0.0652, 0.163, 0.3888], ["O", "4e", 0.084, 0.1938, 0.6689], ["O", "4e", 0.1029, 0.6848, 0.9138], ["O", "4e", 0.1209, 0.1795, 0.0641], ["O", "4e", 0.2265, 0.9274, 0.7069], ["O", "4e", 0.2273, 0.0951, 0.9318], ["O", "4e", 0.2597, 0.0495, 0.4555], ["O", "4e", 0.2938, 0.1222, 0.6199], ["O", "4e", 0.329, 0.8587, 0.256], ["O", "4e", 0.3505, 0.2087, 0.0284], ["O", "4e", 0.3876, 0.0768, 0.3375], ["O", "4e", 0.3998, 0.7378, 0.6535], ["O", "4e", 0.4551, 0.2361, 0.9303], ["O", "4e", 0.4652, 0.5633, 0.248]], "relaxed_in": "BLYP", "starting_structure": "one from the Crystallography Open Database (Filatov et al., 2004), in which we moved two misplaced O atoms to complete its borate groups", "before_relaxation": {"space_group": "P2_1/c", "cell": {"a": 9.319, "b": 6.648, "c": 21.094, "beta": 94.38}, "sites": [["K", "4e", 0.0681, 0.0364, 0.2601], ["K", "4e", 0.2305, 0.6987, 0.5378], ["K", "4e", 0.4034, 0.6857, 0.3836], ["B", "4e", 0.0176, 0.2026, 0.112], ["B", "4e", 0.106, 0.1423, 0.9003], ["B", "4e", 0.1471, 0.0038, 0.4208], ["B", "4e", 0.2006, 0.0729, 0.6672], ["B", "4e", 0.255, 0.2394, 0.5708], ["B", "4e", 0.3315, 0.2496, 0.9634], ["B", "4e", 0.3526, 0.7031, 0.2159], ["B", "4e", 0.4161, 0.0157, 0.279], ["B", "4e", 0.4854, 0.2147, 0.3722], ["O", "4e", 0.0178, 0.0047, 0.8698], ["O", "4e", 0.0616, 0.157, 0.3927], ["O", "4e", 0.0824, 0.194, 0.6693], ["O", "4e", 0.1127, 0.6931, 0.9129], ["O", "4e", 0.1206, 0.1919, 0.0627], ["O", "4e", 0.2214, 0.916, 0.7075], ["O", "4e", 0.2298, 0.0962, 0.9343], ["O", "4e", 0.2695, 0.0461, 0.4576], ["O", "4e", 0.2992, 0.1155, 0.6224], ["O", "4e", 0.3292, 0.8743, 0.2507], ["O", "4e", 0.36, 0.2093, 0.0316], ["O", "4e", 0.3835, 0.098, 0.3376], ["O", "4e", 0.3934, 0.7232, 0.6542], ["O", "4e", 0.4656, 0.2299, 0.9328], ["O", "4e", 0.4668, 0.5771, 0.2489]]}}, "notes_on_the_results": {"notes": ["Relaxed KB₃O₅: space group P2_1/c, 108 atoms in the primitive cell, 13.00 Å³ per atom, 2.15 g/cm³", "Neighbours: K1 has 7 O at 2.68 to 3.41 Å [2 more O at 3.53 to 3.63 Å]. K2 has 10 O at 2.87 to 3.63 Å [2 more O at 3.96 to 3.97 Å]. K3 has 10 O at 2.80 to 3.48 Å [1 more O at 3.94 Å]. B1, B6 and B7 have 4 O at 1.48 to 1.51 Å. B2, B3, B4, B5, B8 and B9 have 3 O at 1.36 to 1.42 Å. O1, O5 and O6 have 2 B at 1.36 to 1.50 Å (124 to 132° apart) and 1 K at 2.79 to 3.09 Å. O2, O8, O12 and O13 have 2 B at 1.37 to 1.49 Å (121 to 123° apart) and 2 K (1 at 2.87 to 3.02 and 1 at 3.33 to 3.55 Å). O3, O7, O11 and O14 have 2 B at 1.37 to 1.51 Å (120 to 128° apart) and 2 K at 2.69 to 3.03 Å. O4 and O9 have 2 B at 1.37 to 1.48 Å (120 to 137° apart) and 2 K at 2.97 to 3.37 Å. O10 has 2 B at 1.37 and 1.48 Å (128° apart) and 2 K at 2.68 and 3.09 Å. O15 has 2 B at 1.36 and 1.50 Å (122° apart) and 1 K at 3.13 Å. The shortest K–B distance is 3.16 Å and K–K 3.68 Å.", "DFT ends in this structure both from the starting structure and from a learned potential's guess.", "Formation energy: −2.532 eV per atom, from bcc K (space group Im-3m), α-rhombohedral B (space group R-3m) and O₂ molecules.", "Magnetism: no moments survive from a start with parallel spins.", "Band gap (BLYP): 5.12 eV, direct, at Γ."]}, "run_times": {"this_calculation": ["The learned potential PET-MAD, first guess at the structure, which DFT may not use (108 atoms): 45 s on 4 vCPUs (AMD EPYC).", "BLYP single point, 3 runs (108 atoms): from 19 s (8 k-points, spin-polarised) to 30 s (36 k-points) on 16 vCPUs (AMD EPYC), summing to 69 s.", "BLYP relaxation, 2 runs (108 atoms): 18 s (9 k-points, 6 steps) and 27 s (8 k-points, 8 steps) on 16 vCPUs (AMD EPYC).", "BLYP single point with band energies, 3 runs (108 atoms, 8 k-points): from 27 s (bands at 11 k-points) to 2.6 min (bands at 39 k-points) on 16 vCPUs, summing to 4.1 min.", "Together these used 99 vCPU-minutes."]}}